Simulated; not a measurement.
{"material": "amorphous Ge₈Se₇₂Te₂₀", "nominal_atomic_percent": {"Ge": 8.0, "Se": 72.0, "Te": 20.0}, "how_its_cells_were_made": "A learned potential (a NEP) cooled 6 melts of about 100 atoms (starting temperature 1200 K) at 0.7 K/ps, under 0.3 GPa, and another, PET-MAD, annealed them. VASP, in r²SCAN+rVV10 without spin, then relaxed each glass's atoms and volume at 0 K. The melts were cooled under a load, which was chosen to bring six trial glasses near their measured densities. So fast a quench leaves more disorder than a real glass has, and the composition may really crystallise or unmix.", "cell": "Number 2 of 6. One cell's values scatter about the glass's.", "atoms_in_the_cell": {"Ge": 8, "Se": 72, "Te": 20}, "structure": {"method": "A learned potential's quench, last relaxed in r²SCAN+rVV10 by our DFT code.", "cubic_cell_side_angstrom": 14.73, "positions_angstrom": {"Ge": [[10.8, 12.47, 2.42], [12.9, 7.55, 6.37], [14.62, 9.68, 13.18], [8.54, 13.76, 4.78], [9.3, 2.02, 14.32], [1.97, 7.29, 1.93], [3.15, 1.75, 11.1], [1.29, 13.37, 1.84]], "Se": [[5.34, 11.11, 12.81], [0.14, 0.7, 2.17], [0.71, 10.62, 9.49], [5.55, 10.86, 0.39], [7.7, 6.16, 10.71], [12.86, 0.41, 6.67], [13.76, 7.77, 8.56], [13.96, 11.0, 11.28], [10.92, 8.7, 5.79], [6.84, 8.95, 0.87], [12.36, 14.06, 10.1], [4.27, 14.56, 11.92], [14.64, 8.5, 5.03], [5.09, 9.01, 10.02], [7.25, 2.71, 3.16], [10.53, 2.38, 1.64], [2.98, 9.32, 2.72], [12.65, 9.72, 14.5], [6.18, 13.56, 4.57], [12.91, 2.86, 11.68], [6.17, 4.73, 13.84], [0.11, 7.3, 12.91], [8.87, 11.61, 12.12], [8.52, 3.96, 4.71], [1.2, 13.13, 14.17], [1.35, 4.0, 6.58], [10.2, 0.21, 13.05], [1.47, 6.9, 10.93], [0.2, 13.6, 4.98], [9.92, 8.52, 8.01], [7.1, 1.53, 0.02], [2.35, 12.3, 9.83], [11.73, 12.25, 4.59], [1.77, 10.5, 14.41], [14.37, 7.32, 1.45], [10.66, 3.23, 11.12], [1.29, 2.44, 4.84], [9.05, 14.09, 2.47], [8.89, 13.33, 8.9], [8.0, 11.46, 9.99], [12.64, 1.17, 13.36], [10.16, 10.15, 2.29], [4.35, 14.41, 0.54], [4.0, 2.06, 8.89], [3.31, 3.9, 12.16], [12.52, 13.27, 1.01], [9.07, 8.1, 10.96], [3.37, 1.76, 0.34], [4.95, 4.6, 5.6], [3.93, 7.43, 8.68], [2.77, 6.13, 0.04], [2.4, 5.88, 3.83], [5.07, 4.21, 9.35], [3.55, 13.51, 2.59], [9.0, 0.9, 6.2], [0.96, 1.02, 11.27], [6.43, 4.25, 7.45], [2.32, 14.01, 6.02], [13.59, 8.96, 2.97], [9.78, 4.1, 13.12], [11.18, 12.72, 8.66], [6.75, 10.47, 6.37], [1.32, 4.6, 10.92], [12.48, 5.21, 5.93], [0.42, 11.84, 3.45], [13.88, 4.08, 7.42], [10.66, 6.76, 3.05], [9.04, 9.54, 0.32], [9.6, 11.76, 5.56], [12.76, 1.38, 8.82], [13.25, 4.17, 2.93], [10.88, 6.3, 0.75]], "Te": [[12.15, 4.0, 0.52], [6.59, 0.17, 10.9], [4.09, 8.21, 4.72], [2.47, 8.68, 7.02], [4.96, 5.35, 1.24], [8.27, 6.26, 3.68], [5.09, 2.32, 4.52], [7.65, 13.88, 13.24], [3.36, 9.67, 12.06], [11.37, 7.43, 11.84], [1.54, 14.34, 8.5], [5.77, 6.78, 12.2], [4.99, 11.66, 7.89], [0.87, 1.18, 14.3], [12.37, 5.96, 9.78], [11.22, 1.74, 5.31], [11.65, 11.97, 13.73], [5.61, 14.22, 6.97], [1.07, 3.84, 2.64], [7.51, 8.25, 7.38]]}}, "density": {"method": "The volume that VASP's r²SCAN+rVV10 gave after the learned potential's quench.", "known_error": "It was about 4% under the measured density in 32 chalcogenide glasses and films.", "g_per_cm3": 4.58}, "thermal_conductivity": {"method": "Calculated by the harmonic theory of Allen and Feldman, in r²SCAN+rVV10 without spin, by our plane-wave PAW DFT code. That relaxed the cell's atoms again at its volume, to 0.003 eV/Å, and found its force constants by perturbation theory, at 300 eV and Γ. They were interpolated to 4×4×4 wavevectors, with the long-ranged forces of the Born charges. A mode's diffusivity sums its couplings to the others by the heat flux, and we gave that sum's delta function a Gaussian's standard deviation of 0.33 meV, which is four spacings of the lower half of the modes. The modes have Bose–Einstein statistics, and the structure is frozen at every temperature. Anharmonicity, the long free paths of sound waves, any electrons' heat and a film's interfaces are left out.", "known_error": "It usually reads low, and it failed its check on changes. For about 35 chalcogenide glasses and films at room temperature, it gave a median of about 0.75 of the measured value, and 0.6 to 1.15 for eight in ten. Most bulk selenides read about 0.7, as did Ge₂Sb₂Te₅, the best-measured film, while one laboratory's films and two Te-rich glasses mostly read high. It followed the changes among bulk Ge–Ga–Se glasses, but among like tellurides it did worse than assuming none. Other temperatures are unchecked, and many such glasses soften or crystallise below 600 K.", "at_300_k_w_per_m_k": 0.134, "along_x_y_and_z_at_300_k_w_per_m_k": [0.132, 0.119, 0.149], "by_temperature_w_per_m_k": {"100 K": 0.126, "150 K": 0.13, "200 K": 0.132, "250 K": 0.133, "300 K": 0.134, "400 K": 0.134, "500 K": 0.134, "600 K": 0.134}}, "dielectric_response": {"method": "Perturbation theory in r²SCAN+rVV10 by our DFT code, on one shifted k-point, with the ions' part from the harmonic modes at Γ. One soft mode can dominate that part in a cell.", "known_error": "These weren't checked against measurements, and defect levels in a quenched cell's gap can inflate them. In 99 chalcogenide cells the electronic constant was a median 6% above that of a method in VASP, and the static one 9%. In this cell, the program warned that the k-points may be too few for this response.", "electronic_dielectric_constant": 9.97, "static_dielectric_constant": 22.5, "mean_born_charges_e": {"Ge": 2.49, "Se": -0.53, "Te": 0.92}}, "run_times": ["r²SCAN+rVV10 relaxation, perturbation theory with a field and Allen–Feldman sums in our DFT code (100 atoms): 1,207 s on 16 vCPUs (AMD EPYC)."]}